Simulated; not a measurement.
{"formula": "K5BaH7", "space_group": "Cmcm", "property": "effective masses", "method": {"name": "r²SCAN without spin–orbit coupling or phonons, as the bare bands' conductivity masses, averaged over each edge's carriers at 300 K", "program": "The DFT code and BoltzTraP2 26.3.1", "known_error": "We have no test on bands as narrow as its holes', whose masses depend strongly on the functional, and whose real carriers often hop as small polarons, while in our tests the electrons' masses of 12 semiconductors were 8% off HSE06's."}, "notes": ["A carrier's mass is the harmonic mean over directions.", "The distance to the next band is the least at one k-point, among the states within 0.1 eV of the edge.", "Coordinates of k are in the reciprocal axes of the conventional cell.", "The remaining notes are on the crystal's structure and ground state.", "The gap in r²SCAN is typically 20 to 30% too narrow, by our tests."], "values": {"electron_mass_mₑ": 0.73, "electron_masses_by_direction_mₑ": {"along b": 0.45, "along a": 0.68, "along c": 2.5}, "electron_density_of_states_mass_mₑ": 0.84, "effective_density_of_conduction_states_at_300_K_per_cm3": 1.9e+19, "conduction_bottom_at": "Γ", "distance_to_the_next_conduction_band_eV": 0.0, "hole_mass_mₑ": 4.6, "hole_masses_by_direction_mₑ": {"along a": 3.2, "along c": 4.0, "along b": 11}, "hole_density_of_states_mass_mₑ": 8.1, "effective_density_of_valence_states_at_300_K_per_cm3": 5.8e+20, "valence_top_at": "zone-boundary point k = (0, 1, 0)", "distance_to_the_next_valence_band_eV": 0.0}, "structure": {"cell": {"a": 3.931, "b": 13.173, "c": 22.307}, "sites": [["K", "4a", 0, 0, 0], ["K", "8f", 0, 0.2755, 0.0764], ["K", "8f", 0, 0.455, 0.654], ["Ba", "4c", 0, 0.8021, 0.25], ["H", "4c", 0, 0.433, 0.25], ["H", "8f", 0, 0.0962, 0.6221], ["H", "8f", 0, 0.1979, 0.1851], ["H", "8f", 0, 0.3666, 0.5376]], "relaxed_in": "r²SCAN", "starting_structure": "a calculated one from the Alexandria database"}, "ground_state": {"method": "r²SCAN", "program": "dft", "energy_above_hull_meV_per_atom": 34, "magnetic_order": "none"}, "run_times": {"this_property": ["r²SCAN single point with band energies, 6 runs (26 atoms, 20 k-points): from 10 s (bands at 33 k-points) to 66 s (bands at 320 k-points) on 16 vCPUs, summing to 2.4 min.", "BoltzTraP2, band interpolation and Boltzmann transport (26 atoms, 14 bands, 476 irreducible k-points): 9 s on 4 vCPUs (AMD EPYC).", "Together these used 38 vCPU-minutes."]}}